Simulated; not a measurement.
{"formula": "Cu6InGe", "space_group": "Pmm2", "property": "Bader charges", "method": {"name": "r²SCAN, with Bader's analysis of the density", "program": "our DFT code", "known_error": "In our tests on over 100 crystals, our DFT code's and VASP's mean charges of an element differed by 0.01 e in the median, and by about 0.3 e at most, in perchlorates, where our DFT code's match a calculation with all the electrons."}, "notes": ["A Bader charge is not an oxidation state: in a salt it's usually smaller, and in an alloy it also counts how the atoms share the space.", "Our own script averages the atoms' charges, and gives any maximum of the density on a bond between two like atoms of a non-metal or metalloid to those atoms.", "Electrons between the atoms, as in an electride, count as an atom's unless the density has a maximum there."], "structure": {"cell": {"a": 4.227, "b": 5.425, "c": 4.572}, "sites": [["Cu", "1a", 0, 0, 0], ["Cu", "1d", 0.5, 0.5, 0.3706], ["Cu", "2g", 0, 0.2359, 0.4995], ["Cu", "2h", 0.5, 0.2346, 0.8287], ["In", "1b", 0, 0.5, 0.994], ["Ge", "1c", 0.5, 0, 0.3295]], "relaxed_in": "r²SCAN", "starting_structure": "a calculated one from the Alexandria database"}, "values": {"mean_charges_e": {"Cu": -0.04, "In": 0.36, "Ge": -0.1}, "mean_basin_volumes_Å3": {"Cu": 12.2, "In": 16.1, "Ge": 15.3}}, "ground_state": {"method": "r²SCAN", "program": "our DFT code", "energy_above_hull_meV_per_atom": 30, "magnetic_order": "none"}, "run_times": {"this_property": ["Our DFT code, r²SCAN single point with Bader charges (8 atoms, 864 k-points): 66 s on 4 vCPUs (AMD EPYC)."]}}